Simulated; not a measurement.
{"formula": "Sc2O3", "space_group": "Ia-3", "property": "a dopant's or impurity's charge states, levels and formation energy", "of": {"defect": "Cd on Sc's site", "site": ["Sc", "8a", 0, 0, 0]}, "series": ["Guests on Sc's site in Sc2O3 (Ia-3)", "Cd on Sc's site in different crystals"], "results": {"r²SCAN": {"method": {"name": "r²SCAN supercell at one k-point, searched from several starting structures in PBEsol, corrected for its size, and set against HSE06's band edges, with the energies of the states that are stable or nearly so from a larger supercell of 160 atoms", "program": "VASP 6.6.1 for the supercells and the alignment of the band edges, and our DFT code for the host's permittivities, gap in HSE06 and competing phases, with our own scripts for the search, the relaxations and the size correction", "known_error": "As it's run here, 23 levels of single acceptors were 0.20 eV from measured ones on average, or 48% of their mean depth, and mostly too deep. It gave no value for 1 more, which may be the harder ones. The tests of the method as it's run here weren't blind: the calculation, and our rules for which values count, were refined after results on those cases had been seen, though nothing was fitted to them. With earlier builds and no larger supercell, a blind test missed our pass mark on 15 acceptors, whose depths were 0.20 eV from measured ones on average (75% of the mean depth), and mostly too large. Formation energies were checked only for 8 interstitial 3d metals in Si, and were 0.43 eV (16%) from measured ones on average, and mostly too low.", "formation_energies": "They are VASP's, all lowered by 0.07 eV, which is our DFT code's difference from it on single points at a charge of −1, each with its own elements. That is because VASP's PAW files here are lighter."}, "values": {"host_band_gap_in_HSE06_eV": 5.69, "stable_charges": null, "transition_levels": [{"charges": "0/-1", "above_valence_band_eV": null, "below_conduction_band_eV": null}], "formation_energy_with_fermi_level_at_valence_band_top_eV": {"0": null, "-1": 3.0}, "formation_energy_with_fermi_level_in_mid_gap_eV": 0.16, "growth_for_these_energies": {"favours_the_defect": "most", "chemical_potentials_from_elements_at_0_K_eV": {"Cd": -1.42, "Sc": -8.01}, "in_equilibrium_with": ["O₂ gas at 1000 K and 1 bar", "solid CdO from the Materials Project"]}}, "bader_charges": {"method": "Bader's partition of r²SCAN's density in our DFT code, on VASP's structures and spins, in units of e. They are usually much smaller than formal charges.", "by_the_cell's_charge": {"+1": {"guest": 1.44, "atom_that_it_replaces": 2.1, "nearest_neighbours": [{"element": "O", "count": 6, "mean_charge": -1.23, "in_the_perfect_crystal": -1.4}]}, "−1": {"guest": 1.3, "atom_that_it_replaces": 2.1, "nearest_neighbours": [{"element": "O", "count": 6, "mean_charge": -1.36, "in_the_perfect_crystal": -1.4}]}}}, "second_code": {"method": "Our DFT code repeated the stable states in r²SCAN as single points on VASP's structures and spins, with its own PAW files and its own energies of the elements. It then searched each for a lower electronic state, with the spin free and the atoms held. The structures, the band edges, any change in a larger supercell and any hydrogen-like estimate are taken from the first calculation, so those aren't checked.", "formation_energy_from_the_elements_in_mid_gap": {"VASP_eV": 6.82, "dft_eV": 6.75, "difference_as_percent": -1.0}, "search_by_charge": {"+1": "It found no state more than 0.05 eV lower.", "−1": "It found no state more than 0.05 eV lower."}}}, "HSE06": {"method": {"name": "HSE06 supercell at one k-point, with the atoms relaxed from where r²SCAN left them after a search in PBEsol, and corrected for its size, with r²SCAN's changes of energy in a larger supercell of 160 atoms", "program": "Our DFT code, after the semilocal runs in VASP 6.6.1, with our own scripts for the search, the relaxations and the size correction", "known_error": "As it's run here, 22 levels of single acceptors were 0.12 eV from measured ones on average, or 29% of their mean depth. It gave no value for 2 more, which may be the harder ones. The tests of the method as it's run here weren't blind: the calculation, and our rules for which values count, were refined after results on those cases had been seen, though nothing was fitted to them."}, "values": {"host_band_gap_eV": 5.71, "stable_charges": null, "transition_levels": [{"charges": "+1/-1", "above_valence_band_eV": null, "below_conduction_band_eV": null}]}}, "DD-RSH-CAM": {"method": {"name": "DD-RSH-CAM supercell at one k-point, with the atoms relaxed from where r²SCAN left them after a search in PBEsol, and corrected for its size, with r²SCAN's changes of energy in a larger supercell of 160 atoms", "program": "Our DFT code, after the semilocal runs in VASP 6.6.1, with our own scripts for the search, the relaxations and the size correction", "known_error": "As it's run here, 20 levels of single acceptors were 0.53 eV from measured ones on average, or 122% of their mean depth, and mostly too deep. We count that as a miss. It gave no value for 4 more, which may be the harder ones. The tests of the method as it's run here weren't blind: the calculation, and our rules for which values count, were refined after results on those cases had been seen, though nothing was fitted to them."}, "values": {"host_band_gap_eV": 7.28, "stable_charges": null, "transition_levels": [{"charges": "+1/-1", "above_valence_band_eV": null, "below_conduction_band_eV": null}]}}}, "agreement": "No functional gave this defect settled charges or levels, so there are none to compare.", "formation_energy_from_the_elements_in_mid_gap": {"about": "The guest comes from its element at 0 K, and any atom that it replaces returns to its own, so no compound limits their chemical potentials. The Fermi level is in the middle of HSE06's gap, and each method has its own lowest charge there. The elements have r²SCAN's structures and magnetic orders in each method, but for weak moments and moves worth under 0.05 eV, and any change that r²SCAN found in a larger supercell is added in each. Unless it's noted otherwise, the r²SCAN and rev-vdW-DF2 values are VASP's, shifted by our DFT code's difference from it on single points in r²SCAN. The HSE06 value comes from the same code and supercells as its levels, with no dispersion forces. The rev-vdW-DF2 value comes from single points in VASP on r²SCAN's structures and spins, at each charge within 0.5 eV of the lowest in r²SCAN. HSE06's and rev-vdW-DF2's formation energies haven't been checked against measurements. HSE06's value rests on elemental Sc, and a hybrid is poorly suited to a metal with partly filled d bands.", "r²SCAN": {"program": "VASP, shifted towards our DFT code", "charge": -1, "energy_eV": 6.75}, "HSE06": {"program": "our DFT code", "charge": -1, "energy_eV": 7.04, "by_charge_with_fermi_level_at_valence_band_top_eV": {"−1": 9.89}}, "rev-vdW-DF2": {"program": "VASP, shifted towards our DFT code", "charge": -1, "energy_eV": 6.56}, "agreement": {"on_the_sign": "they agree", "spread_eV": 0.48, "spread_as_percent_of_the_mean_size": 7}}, "explaining_quantities": {"about": "These are for the first supercell, and the charges that came out stable, except those whose energy is only an estimate. Each functional relaxes from the last one's structure, and stops once it's predicted to gain under 8 meV more (16 in r²SCAN, after its first step), so distances may be a few hundredths of an Å off its own minimum, or still the last one's. One k-point can split bonds that should be equal, by as much as 6% for a soft centre in a narrow gap, and so a splitting of that size doesn't show a real distortion. A guest's move off its site may be false too. Orbitals are Kohn–Sham ones at the supercell's one k-point, which misses the band edges, and count from that functional's own valence-band top with no correction for the cell's charge, so they aren't transition levels. The nearest atoms needn't all be bonded.", "host_band_edges_on_r²SCAN's_structure_with_the_mean_potentials_aligned": {"r²SCAN": {"valence_band_top_eV": 0.0, "conduction_band_bottom_eV": 4.45}, "HSE06": {"valence_band_top_eV": -0.68, "conduction_band_bottom_eV": 5.02}}, "host_static_permittivity_in_r²SCAN_principal_values": [15.6, 15.6, 15.6], "r²SCAN": {"moments_and_shares": "within VASP's atomic spheres", "nearest_atoms_of_the_replaced_atom_Å": {"O": [2.12, 2.12, 2.12, 2.12, 2.12, 2.12]}, "by_charge": {"+1": {"is_settled": false, "nearest_atoms_Å": {"O": [2.2, 2.2, 2.2, 2.2, 2.2, 2.2]}, "guest_off_its_site_Å": 0.0, "largest_move_of_a_host_atom_Å": 0.09, "the_cell's_moment_μB": 2, "moment_on_the_guest_μB": 0.16, "highest_filled_orbital": {"eV": -0.07, "percent_on_the_guest": 0}, "lowest_empty_orbital": {"eV": 0.32, "percent_on_the_guest": 13}}, "-1": {"is_settled": false, "no_atom_moved_in_this_functional": true, "nearest_atoms_Å": {"O": [2.28, 2.28, 2.28, 2.29, 2.29, 2.29]}, "guest_off_its_site_Å": 0.01, "largest_move_of_a_host_atom_Å": 0.18, "the_cell's_moment_μB": 0, "highest_filled_orbital": {"eV": 0.21, "percent_on_the_guest": 11}, "lowest_empty_orbital": {"eV": 4.7, "percent_on_the_guest": 0}}}}, "HSE06": {"moments_and_shares": "Hirshfeld's and Voronoi's, in our DFT code", "nearest_atoms_of_the_replaced_atom_Å": {"O": [2.12, 2.12, 2.12, 2.12, 2.12, 2.12]}, "by_charge": {"+1": {"is_settled": false, "nearest_atoms_Å": {"O": [2.17, 2.17, 2.17, 2.17, 2.17, 2.17]}, "guest_off_its_site_Å": 0.0, "largest_move_of_a_host_atom_Å": 0.06, "the_cell's_moment_μB": 2, "moment_on_the_guest_μB": 0.21, "highest_filled_orbital": {"eV": -0.09, "percent_on_the_guest": 0}, "lowest_empty_orbital": {"eV": 1.23, "percent_on_the_guest": 13}}, "-1": {"is_settled": false, "nearest_atoms_Å": {"O": [2.28, 2.28, 2.28, 2.28, 2.28, 2.28]}, "guest_off_its_site_Å": 0.0, "largest_move_of_a_host_atom_Å": 0.17, "the_cell's_moment_μB": 0, "highest_filled_orbital": {"eV": 0.21, "percent_on_the_guest": 8}, "lowest_empty_orbital": {"eV": 5.97, "percent_on_the_guest": 0}}}}, "DD-RSH-CAM": {"moments_and_shares": "Hirshfeld's and Voronoi's, in our DFT code", "nearest_atoms_of_the_replaced_atom_Å": {"O": [2.12, 2.12, 2.12, 2.12, 2.12, 2.12]}, "by_charge": {"+1": {"is_settled": false, "nearest_atoms_Å": {"O": [2.18, 2.18, 2.18, 2.18, 2.18, 2.18]}, "guest_off_its_site_Å": 0.0, "largest_move_of_a_host_atom_Å": 0.07, "the_cell's_moment_μB": 2, "moment_on_the_guest_μB": 0.13, "highest_filled_orbital": {"eV": 0.29, "percent_on_the_guest": 4}, "lowest_empty_orbital": {"eV": 2.53, "percent_on_the_guest": 11}}, "-1": {"is_settled": false, "nearest_atoms_Å": {"O": [2.28, 2.28, 2.28, 2.28, 2.28, 2.28]}, "guest_off_its_site_Å": 0.0, "largest_move_of_a_host_atom_Å": 0.18, "the_cell's_moment_μB": 0, "highest_filled_orbital": {"eV": 0.21, "percent_on_the_guest": 7}, "lowest_empty_orbital": {"eV": 7.53, "percent_on_the_guest": 0}}}}}, "structure": {"host": {"relaxed_in": "r²SCAN", "relaxed_by": "our DFT code", "cell": {"a": 9.834}, "sites": [["Sc", "8a", 0, 0, 0], ["Sc", "24d", 0.2859, 0, 0.25], ["O", "48e", 0.0955, 0.1415, 0.6312]], "starting_structure": "a measured one from the Crystallography Open Database"}, "defect_in_r²SCAN": {"supercell_vectors_Å": [[0.0, 0.0, -9.834], [0.0, 9.834, 0.0], [9.834, 0.0, 0.0]], "the_16_nearest_atoms_from_the_guest_by_charge_Å": {"+1, not settled": [["O", -1.32, 1.01, -1.44], ["O", 1.32, -1.01, 1.44], ["O", 1.01, -1.44, -1.32], ["O", -1.01, 1.44, 1.32], ["O", -1.44, -1.32, 1.01], ["O", 1.44, 1.32, -1.01], ["Sc", 2.14, 0.0, -2.5], ["Sc", -2.5, 2.14, -0.01], ["Sc", -0.01, -2.5, 2.14], ["Sc", -2.14, 0.01, 2.5], ["Sc", 2.5, -2.14, 0.01], ["Sc", 0.01, 2.5, -2.14], ["Sc", -2.82, -0.01, -2.48], ["Sc", 2.82, 0.01, 2.48], ["Sc", -2.48, -2.82, -0.01], ["Sc", -0.01, -2.48, -2.82]], "-1, not settled": [["O", 1.5, 1.35, -1.06], ["O", 1.35, -1.07, 1.5], ["O", -1.07, 1.5, 1.35], ["O", 1.05, -1.51, -1.36], ["O", -1.36, 1.06, -1.51], ["O", -1.51, -1.36, 1.06], ["Sc", 0.01, 2.46, -2.13], ["Sc", 2.12, -0.02, -2.47], ["Sc", -2.13, 0.01, 2.46], ["Sc", 2.46, -2.13, 0.01], ["Sc", -0.02, -2.47, 2.12], ["Sc", -2.47, 2.12, -0.02], ["Sc", 2.81, -0.02, 2.46], ["Sc", 2.46, 2.81, -0.02], ["Sc", -0.02, 2.45, 2.81], ["Sc", -2.82, 0.01, -2.46]]}}}, "notes": {"on all the methods": ["Charges from +1 to −3 were calculated, in a supercell of 80 atoms whose images lie 9.8 Å apart. There, at one mean-value k-point, away from Γ, VASP relaxed 82 defect structures with PBEsol, and then, with r²SCAN, the best at each charge that the defect held. A relaxation stops, often at its first step in the second functional, once it is predicted to gain under 4 meV more in the first or 8 meV in the second (16 after its first step), and that gain is counted. One that runs out of steps may have up to 50 meV left. The size correction (after Kumagai and Oba) uses a static permittivity of 15.6. Of the structures in PBEsol, 12 began from random distortions on the reported site, at charges of +1, 0 and −1. Where PBEsol left other forms near the best there, the lowest few were relaxed in r²SCAN too. Last, at +1, ten in PBEsol began with two of the host's O atoms joined. That stage found no clearly lower state that is counted. Each of two sites of Sc had its own search through the charges. The numbers here are for the site Sc1, on which the defect costs least in PBEsol at a charge of −1.", "The levels on the other site are only for information, and are from r²SCAN's energies in the first supercell, counted from HSE06's valence-band top. On Sc2 it costs 0.09 eV more in mid-gap, and has (+3/+2) at 0.50 eV; (+2/−1) unsettled at 0.62 eV. So a lower state on another site may have been missed.", "Only the nearest neighbours are listed, so longer bonds may be left out.", "An element's sites are numbered in the order in which the structure lists them.", "Every value leaves out spin–orbit coupling, which in r²SCAN hardly changes the host's gap.", "The host was relaxed with its symmetry kept. On a coarser k-mesh that both codes took, VASP's gap with the supercell's PAW files differs from our DFT code's in HSE06 by −0.010 eV (−0.2%), and in DD-RSH-CAM by +0.015 eV (+0.2%).", "DD-RSH-CAM's share of exact exchange comes from the electronic permittivity in r²SCAN, and wasn't made self-consistent. Fitted to the screening in the random-phase approximation on r²SCAN's bands, its inverse range is 1.45 Å⁻¹.", "The search can still miss a lower structure. In 91 settled defects of a random sample, twelve further random starting structures at each charge that they held lowered the least energy at some Fermi level by over 0.1 eV in 11, in r²SCAN's first supercell. The median of those falls was 0.4 eV (17% of the gap), and the largest 1.9 eV. Counting unstable charges too, 27 of 424 states fell by over 0.1 eV. This record's values include no such further random structures.", "To scale any error here, 0.1 eV is 1.8% of this crystal's gap in HSE06. The tests and other runs of ours that the methods' notes cite mostly used earlier builds of the programs."], "on r²SCAN": ["Aligned by the mean electrostatic potential, HSE06's valence-band top lies 0.68 eV below r²SCAN's, and its conduction-band bottom 0.57 eV above r²SCAN's, whose gap is 4.45 eV with the supercell's settings. Unless it is said below, a deep level stays put while those edges move, so its depth changes by that edge's shift.", "With r²SCAN, VASP also relaxed the states that are stable or nearly so in a larger supercell, of 160 atoms whose images lie 13.9 Å apart, and corrected them likewise. That changed their energies by +0.02 eV at +1 and 0.00 eV at −1. The results include those changes, while the structures are the first cell's. Any other charge takes the change of the nearest one that was repeated. Counting from the valence-band top, the first cell alone gave (+1/−1) unsettled at 0.94 eV.", "The level (0/−1) isn't settled: at a charge of 0, the search for a trapped hole found, as its lowest, one that has at most a quarter of its orbital on any one atom, and whose depth this method can't give. Such a carrier can still be a small polaron that one atom shares with its neighbours. By r²SCAN or r²SCAN+rVV10, with the self-interaction taken out, most that we examined had over two thirds of their orbital on seven atoms.", "At a charge of −1, it has 6 O at 2.29 Å, where Sc had 6 O at 2.12 Å. At a charge of +1, with two unpaired electrons and 73% of the atoms' spin on six O and one Cd, it has 6 O at 2.20 Å, where Sc had 6 O at 2.12 Å.", "These further numbers aren't settled. A state at a charge of 0 isn't counted, since a carrier might trap itself more deeply. If it is counted, then by r²SCAN's own states, at +1, 0 and −1, (+1/0) lies 0.82 eV above the valence-band top, and (0/−1) lies 1.04 eV above the valence-band top. At a charge of 0 the search for a trapped hole found one that is bound by 1.04 eV, but only 21% of it lies on its leading atom. The distortion that traps the hole costs 0.75 eV, so that its light would peak at 3.91 eV.", "At a charge of +1, but for the move of the valence-band top to HSE06's, holes are bound hardly more deeply than in the perfect crystal, if at all, and may lie on the host. So that charge isn't counted. Whether a charge more positive than 0 is stable isn't known, since that turns on an energy that this method can't give.", "These numbers aren't settled, and are only for information. The charges that came out stable are +1 and −1. With the Fermi level at the valence-band top, the formation energy came out at 1.14 eV at a charge of +1 and 2.85 eV or less at 0. A bound isn't a run's energy, but that of the next charge with a weakly bound carrier added. Counted from the valence-band top, the runs put the level (+1/−1) at 0.93 eV.", "O₂ is taken as no richer than at 1000 K and 1 bar, and all else is at 0 K. With the Fermi level less than 2.69 eV below the conduction-band bottom its energy is below zero, so it would form until it had pushed the Fermi level back.", "HSE06 often makes so wide a gap too narrow, by a few tenths of an eV or, in the widest, by over 2 eV, so levels may lie further from one edge or both than is given, and one just inside the true gap may be missed. The edges' error also passes into the formation energies of charged states, and of those with a shallow or localised carrier.", "The chemical potentials rest on energies at 0 K in r²SCAN, by our DFT code, of the elements, the host and any competing phases, each relaxed within its symmetry and searched for lower magnetic states in small cells. Those phases were picked from lists of known and predicted crystals by earlier calculations and learned potentials' estimates, so one may have been missed. Unmeasured cells that seem to be only the host with a little of the guest weren't counted.", "Between the charges +1 and −1 this Cd's Bader charge changes by only 0.14 e, so the carriers that make that difference probably lie mostly on the host's atoms."], "on HSE06": ["Our DFT code then relaxed the perfect cell and three of the defect's structures in HSE06, on the same lattice. The perfect cell's atoms moved by up to 0.01 Å, which gained 0.01 eV, and the defect's structures were given the same moves beforehand. The valence-band top and the gap of 5.71 eV are HSE06's by our DFT code for the crystal's own cell, whose atoms were relaxed likewise, but on a k-mesh and with its symmetry kept. That widened the gap by 0.02 eV.", "The study in r²SCAN has these doubts. At a charge of +1, but for the move of the valence-band top to HSE06's, holes are bound hardly more deeply than in the perfect crystal, if at all, and may lie on the host. So that charge isn't counted. Whether a charge more positive than 0 is stable isn't known, since that turns on an energy that this method can't give. The hybrid started only from its structures, so a level beside a charge of +1 isn't settled here either.", "At each structure's end our DFT code searched for a lower electronic state, with the net spin free. The atoms were held in that search, so it can miss a state that is lower only once they have moved. For the states that count it found none more than 0.03 eV lower.", "With r²SCAN, VASP also relaxed the states that are stable or nearly so in a larger supercell, of 160 atoms whose images lie 13.9 Å apart, and corrected them likewise. That changed their energies by +0.02 eV at +1 and 0.00 eV at −1. HSE06 wasn't run in that cell, and its energies at those charges are given the same changes. Any other charge takes the change of the nearest one that was repeated.", "As the Fermi level rises through the gap, the defect's charge seems to go from +1 to −1. (+1/−1) isn't settled: at a charge of 0, the search for a trapped hole found, as its lowest, one that has at most a quarter of its orbital on any one atom, and whose depth this method can't give. Such a carrier can still be a small polaron that one atom shares with its neighbours. By r²SCAN or r²SCAN+rVV10, with the self-interaction taken out, most that we examined had over two thirds of their orbital on seven atoms. Whatever that state's energy, the charges +1 and −1 cross 0.67 eV above the valence-band top and 5.04 eV below the conduction-band bottom, so the acceptor level is at least that deep. The charge of +1 may not be stable at all, since the state at a charge of 0 may lie lower.", "Counting from the valence-band top, the study from r²SCAN's energies, in HSE06's gap of 5.69 eV on r²SCAN's structure, has (+1/−1) unsettled at 0.93 eV. Not all of that study's levels are settled.", "At a charge of −1, it has 6 O at 2.28 Å, where Sc had 6 O at 2.12 Å. At a charge of +1, with two unpaired electrons and 89% of the atoms' spin on six O and one Cd, it has 6 O at 2.17 Å, where Sc had 6 O at 2.12 Å.", "The defect's own relaxation in HSE06 gained 0.04 eV at +1 and 0.00 eV at −1.", "These further numbers aren't settled. A state at a charge of 0 isn't counted, since a carrier is held only weakly or loosely, and a distortion that wasn't calculated might trap it. If it is counted, then by HSE06's own states, at +1, 0 and −1, (+1/0) lies 0.60 eV above the valence-band top, and (0/−1) lies 0.74 eV above the valence-band top.", "HSE06 often makes so wide a gap too narrow, by a few tenths of an eV or, in the widest, by over 2 eV, so levels may lie further from one edge or both than is given, and one just inside the true gap may be missed."], "on DD-RSH-CAM": ["Our DFT code then relaxed the perfect cell and three of the defect's structures in DD-RSH-CAM, on the same lattice. The perfect cell's atoms moved by up to 0.01 Å, which gained 0.05 eV, and the defect's structures were given the same moves beforehand. The valence-band top and the gap of 7.28 eV are DD-RSH-CAM's by our DFT code for the crystal's own cell, whose atoms were relaxed likewise, but on a k-mesh and with its symmetry kept. That widened the gap by 0.05 eV. DD-RSH-CAM's share of exact exchange falls from 100% at short range to 24% at long range, which is the inverse of the crystal's electronic permittivity, and is half way between at 0.3 Å.", "The study in r²SCAN has these doubts. At a charge of +1, but for the move of the valence-band top to HSE06's, holes are bound hardly more deeply than in the perfect crystal, if at all, and may lie on the host. So that charge isn't counted. Whether a charge more positive than 0 is stable isn't known, since that turns on an energy that this method can't give. The hybrid started only from its structures, so a level beside a charge of +1 isn't settled here either.", "At each structure's end our DFT code searched for a lower electronic state, with the net spin free. The atoms were held in that search, so it can miss a state that is lower only once they have moved. For the states that count it found none more than 0.03 eV lower.", "With r²SCAN, VASP also relaxed the states that are stable or nearly so in a larger supercell, of 160 atoms whose images lie 13.9 Å apart, and corrected them likewise. That changed their energies by +0.02 eV at +1 and 0.00 eV at −1. DD-RSH-CAM wasn't run in that cell, and its energies at those charges are given the same changes. Any other charge takes the change of the nearest one that was repeated.", "As the Fermi level rises through the gap, the defect's charge seems to go from +1 to −1. (+1/−1) isn't settled: at a charge of 0, the search for a trapped hole found, as its lowest, one that has at most a quarter of its orbital on any one atom, and whose depth this method can't give. Such a carrier can still be a small polaron that one atom shares with its neighbours. By r²SCAN or r²SCAN+rVV10, with the self-interaction taken out, most that we examined had over two thirds of their orbital on seven atoms. Whatever that state's energy, the charges +1 and −1 cross 1.33 eV above the valence-band top and 5.95 eV below the conduction-band bottom, so the acceptor level is at least that deep. The charge of +1 may not be stable at all, since the state at a charge of 0 may lie lower.", "Counting from the valence-band top, the study from r²SCAN's energies, in HSE06's gap of 5.7 eV, has (+1/−1) unsettled at 0.93 eV. Not all of that study's levels are settled.", "At a charge of −1, it has 6 O at 2.28 Å, where Sc had 6 O at 2.12 Å. At a charge of +1, with two unpaired electrons and 91% of the atoms' spin on six O and one Cd, it has 6 O at 2.18 Å, where Sc had 6 O at 2.12 Å.", "The defect's own relaxation in DD-RSH-CAM gained 0.04 eV at +1 and 0.01 eV at −1.", "These further numbers aren't settled. A state at a charge of 0 isn't counted, since a carrier is held only weakly or loosely, and a distortion that wasn't calculated might trap it. If it is counted, then by DD-RSH-CAM's own states, at +1, 0 and −1, (+1/0) lies 1.32 eV above the valence-band top, and (0/−1) lies 1.33 eV above the valence-band top.", "In our tests on oxides of Zn, Cd or main-group metals, DD-RSH-CAM's gap was usually wider than the measured one, in nine of them by 0.7 eV on average. So this gap may be too wide, and levels may lie nearer one edge or both than is given.", "The search can miss holes that are trapped on separate anions, and the hybrid was given a further start for them only where its notes say so, on one choice of atoms. So a state with several holes may lie lower than any here, by some tenths of an eV or more, which would move or add levels on the valence band's side."]}, "run_times": ["HSE06 single point, with a search for lower states, in our DFT code (80 atoms): 18 s on one H200.", "HSE06 relaxation, with a search for lower states, in our DFT code (80 atoms): 15 s on one H200.", "HSE06 band edges of the host in our DFT code (40 atoms): 44 s on 16 vCPUs (AMD EPYC).", "HSE06 relaxation of the host's own cell in our DFT code (40 atoms): 368 s on 8 vCPUs (Intel Xeon).", "HSE06 band edges of the host in our DFT code (40 atoms): 79 s on 8 vCPUs (AMD EPYC).", "HSE06 relaxation, with a search for lower states, in our DFT code, 3 runs (80 atoms): 1,745 to 5,411 s each on 8 vCPUs (AMD EPYC, Intel Xeon).", "DD-RSH-CAM single point, with a search for lower states, in our DFT code (80 atoms): 509 s on 8 vCPUs (AMD EPYC).", "DD-RSH-CAM relaxation, with a search for lower states, in our DFT code, 4 runs (80 atoms): 453 to 5,135 s each on 8 vCPUs (AMD EPYC, Intel Xeon).", "DD-RSH-CAM band edges of the host in our DFT code, 2 runs (40 atoms): 67 to 193 s each on 16 vCPUs (AMD EPYC, Intel Xeon).", "DD-RSH-CAM relaxation of the host's own cell in our DFT code (40 atoms): 847 s on 8 vCPUs (Intel Xeon).", "HSE06 single point of a reference in our DFT code, 2 runs (2 atoms): 34 to 36 s each on 8 vCPUs (AMD EPYC).", "r²SCAN single point, with a search for lower states, in our DFT code, 3 runs (80 atoms): 46 to 353 s each on 8 vCPUs (AMD EPYC, Intel Xeon).", "r²SCAN single point of a reference in our DFT code, 2 runs (2 atoms): 3 to 11 s each on 8 vCPUs (AMD EPYC)."]}